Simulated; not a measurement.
{"material": "amorphous Sn₂Ta₂O₉ on GaN", "family": "amorphous insulators on GaN and silicon carbide", "design": {"channel": "GaN", "host": "Ta", "guest": "Sn", "share": 0.5, "nitrogen": 0}, "what": "one periodic stack of amorphous Sn₂Ta₂O₉ and GaN(0001), with two interfaces", "formula": "Ga120Sn16Ta16H18N120O81", "method": "Quenched from the melt with the learned potential PET-MAD, and partly relaxed in r²SCAN with the channel's inner planes held. The barriers use this stack's line-up, HSE06 edges for the channel, and dielectric-dependent PBE0 edges for the vibrating glass. The channel is two mirrored halves, whose backs are capped with hydrogen and face each other across a gap.", "check_against_measurements": {"summary": "Barriers for holes were compared with 18 photoemission values from three groups, mostly of simple oxides on GaN. A change of insulator within one group's values was 0.63 eV off, against 1.03 eV for predicting no change, but among the metal oxides alone it was hardly better than predicting no change. Barriers for electrons failed the same check (1.6 eV off, no better than no change), and oxynitrides, the interface's own dipole and the other properties are unchecked.", "properties": {"barrier for holes": {"bar": "missed, with an error in a change of 0.63 eV, where 0.5 was allowed and predicting no change gives 1.03", "least_change_taken_as_resolved": "0.65 eV"}}, "failed": {"barrier for electrons": "an error in a change of 1.63 eV, against a bar of 0.50 and 1.60 for predicting no change"}}, "known_limit": "Against 12 measured cases on GaN and SiC, ten of this method's conduction edges were within about 0.8 eV, as often high as low. MgO's was about 3 eV too low, and that of an oxide of Al and Ti 1.5 eV too high. So a change in the barrier for electrons between insulators was no better than predicting none.", "caveats": ["By our own rule, a cell is partly crystallised if its cations' strongest Bragg peak is over half a perfect crystal's. Glassy ones have 0.15 to 0.4 of it, and some lie between.", "The hybrid's gaps of these glasses can miss those of real films by about 2 eV either way. Silica's is 9.9 eV against a measured 8.9 (Afanas'ev and Stesmans, 2000), and MgO's barriers on GaN are 2.3 eV for holes and 0.1 for electrons, against a measured 1.2 and 2.8 (Supardan and colleagues, 2019)."], "against_photoemission": "This very pair wasn't compared. In the check's Ta₂O₅ on GaN, the insulator's conduction edge over the channel's valence edge is 0.78 eV above one group's measured value, and the barrier for holes is 0.44 eV above one group's measured value. This design may miss by another amount.", "quench_ps": 13.8, "partly_crystallised": false, "strongest_bragg_peak_of_the_cations": 0.234, "barriers_ev": {"electrons": 0.535, "holes": 0.887}, "r2scan_gap_at_one_k_point_ev": 2.406, "largest_force_left_ev_angstrom": 0.136, "structure_from_learned_potential": {"lattice_angstrom": [[9.567, 5.524, 0.0], [-9.567, 5.524, 0.0], [0.0, 0.0, 46.919]], "sites_fractional": [["Ga", 0.0014, 0.5009, 0.5978], ["Ga", 0.1672, 0.8325, 0.5968], ["Ga", 0.9945, 0.9947, 0.5963], ["Ga", 0.1731, 0.338, 0.597], ["Ga", 0.3317, 0.668, 0.5974], ["Ga", 0.331, 0.1653, 0.5989], ["Ga", 0.5044, 0.5002, 0.597], ["Ga", 0.6664, 0.8289, 0.5975], ["Ga", 0.5073, 0.0011, 0.6013], ["Ga", 0.6677, 0.331, 0.5999], ["Ga", 0.8322, 0.6626, 0.5966], ["Ga", 0.8388, 0.1695, 0.5974], ["N", 0.1662, 0.6668, 0.5834], ["N", 0.3388, 0.9999, 0.586], ["N", 0.1632, 0.1653, 0.5843], ["N", 0.3389, 0.505, 0.5839], ["N", 0.5013, 0.8344, 0.5851], ["N", 0.4999, 0.3285, 0.5846], ["N", 0.6679, 0.6662, 0.5828], ["N", 0.8306, 0.9987, 0.584], ["N", 0.6686, 0.1659, 0.5854], ["N", 0.8333, 0.4946, 0.584], ["N", 0.0, 0.8305, 0.5833], ["N", 0.0047, 0.3359, 0.584], ["Ga", 0.1664, 0.6664, 0.5423], ["Ga", 0.3351, 0.0004, 0.5436], ["Ga", 0.1665, 0.1667, 0.5427], ["Ga", 0.3345, 0.5011, 0.5425], ["Ga", 0.5003, 0.8342, 0.5433], ["Ga", 0.5004, 0.3323, 0.5431], ["Ga", 0.6667, 0.6666, 0.5421], ["Ga", 0.8327, 0.9998, 0.5425], ["Ga", 0.6663, 0.1665, 0.5435], ["Ga", 0.833, 0.4985, 0.5428], ["Ga", 0.9999, 0.8325, 0.5422], ["Ga", 0.0007, 0.3339, 0.5426], ["N", 0.0, 0.5, 0.529], ["N", 0.1667, 0.8333, 0.529], ["N", 0.0, 0.0, 0.529], ["N", 0.1667, 0.3333, 0.529], ["N", 0.3333, 0.6667, 0.529], ["N", 0.3333, 0.1667, 0.529], ["N", 0.5, 0.5, 0.529], ["N", 0.6667, 0.8333, 0.529], ["N", 0.5, 0.0, 0.529], ["N", 0.6667, 0.3333, 0.529], ["N", 0.8333, 0.6667, 0.529], ["N", 0.8333, 0.1667, 0.529], ["Ga", 0.0, 0.5, 0.4873], ["Ga", 0.1667, 0.8333, 0.4873], ["Ga", 0.0, 0.0, 0.4873], ["Ga", 0.1667, 0.3333, 0.4873], ["Ga", 0.3333, 0.6667, 0.4873], ["Ga", 0.3333, 0.1667, 0.4873], ["Ga", 0.5, 0.5, 0.4873], ["Ga", 0.6667, 0.8333, 0.4873], ["Ga", 0.5, 0.0, 0.4873], ["Ga", 0.6667, 0.3333, 0.4873], ["Ga", 0.8333, 0.6667, 0.4873], ["Ga", 0.8333, 0.1667, 0.4873], ["N", 0.1667, 0.6667, 0.4736], ["N", 0.3333, 1.0, 0.4736], ["N", 0.1667, 0.1667, 0.4736], ["N", 0.3333, 0.5, 0.4736], ["N", 0.5, 0.8333, 0.4736], ["N", 0.5, 0.3333, 0.4736], ["N", 0.6667, 0.6667, 0.4736], ["N", 0.8333, 1.0, 0.4736], ["N", 0.6667, 0.1667, 0.4736], ["N", 0.8333, 0.5, 0.4736], ["N", 0.0, 0.8333, 0.4736], ["N", 1.0, 0.3333, 0.4736], ["Ga", 0.1667, 0.6667, 0.4319], ["Ga", 0.3333, 1.0, 0.4319], ["Ga", 0.1667, 0.1667, 0.4319], ["Ga", 0.3333, 0.5, 0.4319], ["Ga", 0.5, 0.8333, 0.4319], ["Ga", 0.5, 0.3333, 0.4319], ["Ga", 0.6667, 0.6667, 0.4319], ["Ga", 0.8333, 1.0, 0.4319], ["Ga", 0.6667, 0.1667, 0.4319], ["Ga", 0.8333, 0.5, 0.4319], ["Ga", 0.0, 0.8333, 0.4319], ["Ga", 1.0, 0.3333, 0.4319], ["N", 0.0, 0.5, 0.4183], ["N", 0.1667, 0.8333, 0.4183], ["N", 0.0, 0.0, 0.4183], ["N", 0.1667, 0.3333, 0.4183], ["N", 0.3333, 0.6667, 0.4183], ["N", 0.3333, 0.1667, 0.4183], ["N", 0.5, 0.5, 0.4183], ["N", 0.6667, 0.8333, 0.4183], ["N", 0.5, 0.0, 0.4183], ["N", 0.6667, 0.3333, 0.4183], ["N", 0.8333, 0.6667, 0.4183], ["N", 0.8333, 0.1667, 0.4183], ["Ga", 0.0, 0.5, 0.3766], ["Ga", 0.1667, 0.8333, 0.3766], ["Ga", 0.0, 0.0, 0.3766], ["Ga", 0.1667, 0.3333, 0.3766], ["Ga", 0.3333, 0.6667, 0.3766], ["Ga", 0.3333, 0.1667, 0.3766], ["Ga", 0.5, 0.5, 0.3766], ["Ga", 0.6667, 0.8333, 0.3766], ["Ga", 0.5, 0.0, 0.3766], ["Ga", 0.6667, 0.3333, 0.3766], ["Ga", 0.8333, 0.6667, 0.3766], ["Ga", 0.8333, 0.1667, 0.3766], ["N", 0.1667, 0.6667, 0.3629], ["N", 0.3333, 1.0, 0.3629], ["N", 0.1667, 0.1667, 0.3629], ["N", 0.3333, 0.5, 0.3629], ["N", 0.5, 0.8333, 0.3629], ["N", 0.5, 0.3333, 0.3629], ["N", 0.6667, 0.6667, 0.3629], ["N", 0.8333, 1.0, 0.3629], ["N", 0.6667, 0.1667, 0.3629], ["N", 0.8333, 0.5, 0.3629], ["N", 0.0, 0.8333, 0.3629], ["N", 1.0, 0.3333, 0.3629], ["H", 0.3333, 1.0, 0.3412], ["H", 0.1667, 0.1667, 0.3412], ["H", 0.3333, 0.5, 0.3412], ["H", 0.5, 0.8333, 0.3412], ["H", 0.6667, 0.6667, 0.3412], ["H", 0.6667, 0.1667, 0.3412], ["H", 0.8333, 0.5, 0.3412], ["H", 0.0, 0.8333, 0.3412], ["H", 1.0, 0.3333, 0.3412], ["Ga", 0.0045, 0.5053, 0.0015], ["Ga", 0.1697, 0.8371, 0.0], ["Ga", 0.9999, 0.008, 0.9989], ["Ga", 0.1745, 0.3423, 0.9985], ["Ga", 0.3334, 0.6678, 0.0038], ["Ga", 0.3327, 0.1674, 0.998], ["Ga", 0.5054, 0.5062, 0.9996], ["Ga", 0.6709, 0.8366, 0.9994], ["Ga", 0.504, 0.0043, 0.0026], ["Ga", 0.6701, 0.3398, 0.9981], ["Ga", 0.8373, 0.6735, 0.0012], ["Ga", 0.8341, 0.1719, 0.0003], ["N", 0.1675, 0.6709, 0.0153], ["N", 0.3354, 0.0042, 0.0139], ["N", 0.1683, 0.1727, 0.0126], ["N", 0.3367, 0.502, 0.0145], ["N", 0.5044, 0.8354, 0.0144], ["N", 0.5011, 0.335, 0.012], ["N", 0.6716, 0.6725, 0.0141], ["N", 0.8346, 0.0054, 0.0139], ["N", 0.6691, 0.1742, 0.0136], ["N", 0.8355, 0.5041, 0.0142], ["N", 0.0052, 0.8431, 0.0127], ["N", 0.005, 0.3369, 0.0126], ["Ga", 0.1663, 0.6674, 0.0562], ["Ga", 0.3331, 0.0009, 0.0552], ["Ga", 0.1671, 0.1675, 0.0545], ["Ga", 0.3336, 0.4991, 0.0557], ["Ga", 0.5016, 0.8337, 0.0558], ["Ga", 0.5001, 0.3331, 0.0542], ["Ga", 0.6671, 0.6675, 0.0553], ["Ga", 0.8337, 0.0004, 0.0552], ["Ga", 0.6675, 0.1686, 0.0553], ["Ga", 0.833, 0.5, 0.0553], ["Ga", 0.0011, 0.8352, 0.0549], ["Ga", 0.0013, 0.3336, 0.0549], ["N", 0.0, 0.5, 0.069], ["N", 0.1667, 0.8333, 0.069], ["N", 0.0, 0.0, 0.069], ["N", 0.1667, 0.3333, 0.069], ["N", 0.3333, 0.6667, 0.069], ["N", 0.3333, 0.1667, 0.069], ["N", 0.5, 0.5, 0.069], ["N", 0.6667, 0.8333, 0.069], ["N", 0.5, 0.0, 0.069], ["N", 0.6667, 0.3333, 0.069], ["N", 0.8333, 0.6667, 0.069], ["N", 0.8333, 0.1667, 0.069], ["Ga", 0.0, 0.5, 0.1107], ["Ga", 0.1667, 0.8333, 0.1107], ["Ga", 0.0, 0.0, 0.1107], ["Ga", 0.1667, 0.3333, 0.1107], ["Ga", 0.3333, 0.6667, 0.1107], ["Ga", 0.3333, 0.1667, 0.1107], ["Ga", 0.5, 0.5, 0.1107], ["Ga", 0.6667, 0.8333, 0.1107], ["Ga", 0.5, 0.0, 0.1107], ["Ga", 0.6667, 0.3333, 0.1107], ["Ga", 0.8333, 0.6667, 0.1107], ["Ga", 0.8333, 0.1667, 0.1107], ["N", 0.1667, 0.6667, 0.1244], ["N", 0.3333, 1.0, 0.1244], ["N", 0.1667, 0.1667, 0.1244], ["N", 0.3333, 0.5, 0.1244], ["N", 0.5, 0.8333, 0.1244], ["N", 0.5, 0.3333, 0.1244], ["N", 0.6667, 0.6667, 0.1244], ["N", 0.8333, 1.0, 0.1244], ["N", 0.6667, 0.1667, 0.1244], ["N", 0.8333, 0.5, 0.1244], ["N", 0.0, 0.8333, 0.1244], ["N", 1.0, 0.3333, 0.1244], ["Ga", 0.1667, 0.6667, 0.1661], ["Ga", 0.3333, 1.0, 0.1661], ["Ga", 0.1667, 0.1667, 0.1661], ["Ga", 0.3333, 0.5, 0.1661], ["Ga", 0.5, 0.8333, 0.1661], ["Ga", 0.5, 0.3333, 0.1661], ["Ga", 0.6667, 0.6667, 0.1661], ["Ga", 0.8333, 1.0, 0.1661], ["Ga", 0.6667, 0.1667, 0.1661], ["Ga", 0.8333, 0.5, 0.1661], ["Ga", 0.0, 0.8333, 0.1661], ["Ga", 1.0, 0.3333, 0.1661], ["N", 0.0, 0.5, 0.1797], ["N", 0.1667, 0.8333, 0.1797], ["N", 0.0, 0.0, 0.1797], ["N", 0.1667, 0.3333, 0.1797], ["N", 0.3333, 0.6667, 0.1797], ["N", 0.3333, 0.1667, 0.1797], ["N", 0.5, 0.5, 0.1797], ["N", 0.6667, 0.8333, 0.1797], ["N", 0.5, 0.0, 0.1797], ["N", 0.6667, 0.3333, 0.1797], ["N", 0.8333, 0.6667, 0.1797], ["N", 0.8333, 0.1667, 0.1797], ["Ga", 0.0, 0.5, 0.2214], ["Ga", 0.1667, 0.8333, 0.2214], ["Ga", 0.0, 0.0, 0.2214], ["Ga", 0.1667, 0.3333, 0.2214], ["Ga", 0.3333, 0.6667, 0.2214], ["Ga", 0.3333, 0.1667, 0.2214], ["Ga", 0.5, 0.5, 0.2214], ["Ga", 0.6667, 0.8333, 0.2214], ["Ga", 0.5, 0.0, 0.2214], ["Ga", 0.6667, 0.3333, 0.2214], ["Ga", 0.8333, 0.6667, 0.2214], ["Ga", 0.8333, 0.1667, 0.2214], ["N", 0.1667, 0.6667, 0.2351], ["N", 0.3333, 1.0, 0.2351], ["N", 0.1667, 0.1667, 0.2351], ["N", 0.3333, 0.5, 0.2351], ["N", 0.5, 0.8333, 0.2351], ["N", 0.5, 0.3333, 0.2351], ["N", 0.6667, 0.6667, 0.2351], ["N", 0.8333, 1.0, 0.2351], ["N", 0.6667, 0.1667, 0.2351], ["N", 0.8333, 0.5, 0.2351], ["N", 0.0, 0.8333, 0.2351], ["N", 1.0, 0.3333, 0.2351], ["H", 0.3333, 1.0, 0.2568], ["H", 0.1667, 0.1667, 0.2568], ["H", 0.3333, 0.5, 0.2568], ["H", 0.5, 0.8333, 0.2568], ["H", 0.6667, 0.6667, 0.2568], ["H", 0.6667, 0.1667, 0.2568], ["H", 0.8333, 0.5, 0.2568], ["H", 0.0, 0.8333, 0.2568], ["H", 1.0, 0.3333, 0.2568], ["O", 0.312, 0.1677, 0.8475], ["O", 0.0408, 0.4063, 0.8244], ["O", 0.5218, 0.4049, 0.6848], ["O", 0.5607, 0.5435, 0.7559], ["O", 0.328, 0.8175, 0.6845], ["O", 0.5263, 0.2789, 0.743], ["O", 0.3017, 0.1413, 0.9594], ["Ta", 0.1601, 0.6724, 0.663], ["O", 0.8208, 0.4877, 0.6858], ["O", 0.1357, 0.9827, 0.8033], ["O", 0.6608, 0.9842, 0.9094], ["O", 0.0382, 0.1189, 0.8452], ["Ta", 0.5413, 0.9595, 0.7678], ["O", 0.8103, 0.1524, 0.8033], ["O", 0.2906, 0.1507, 0.6368], ["O", 0.7661, 0.6863, 0.685], ["O", 0.8148, 0.1674, 0.9608], ["O", 0.3226, 0.708, 0.6361], ["O", 0.2022, 0.3867, 0.6355], ["Ta", 0.8544, 0.2953, 0.8294], ["O", 0.5522, 0.7773, 0.7747], ["Ta", 0.1997, 0.5432, 0.8511], ["Sn", 0.7065, 0.7299, 0.7713], ["O", 0.0717, 0.7431, 0.7442], ["O", 0.6869, 0.9475, 0.6821], ["Ta", 0.1812, 0.1587, 0.8161], ["Sn", 0.1454, 0.9867, 0.6568], ["O", 0.3536, 0.2868, 0.7942], ["O", 0.0695, 0.7452, 0.6892], ["Sn", 0.5104, 0.7538, 0.8178], ["Sn", 0.372, 0.4315, 0.667], ["O", 0.8533, 0.7101, 0.857], ["O", 0.8511, 0.6808, 0.7919], ["O", 0.5246, 0.5434, 0.962], ["Sn", 0.3865, 0.553, 0.9387], ["O", 0.3172, 0.6583, 0.9644], ["Ta", 0.6865, 0.4854, 0.6613], ["O", 0.637, 0.182, 0.7033], ["Sn", 0.013, 0.719, 0.875], ["O", 0.1835, 0.272, 0.6827], ["O", 0.0749, 0.1978, 0.7889], ["O", 0.1992, 0.2203, 0.8986], ["Ta", 0.1416, 0.1323, 0.7153], ["O", 0.001, 0.5124, 0.9621], ["Ta", 0.7122, 0.2801, 0.7378], ["O", 0.9895, 0.0439, 0.9595], ["Ta", 0.3995, 0.3544, 0.8737], ["O", 0.7016, 0.375, 0.9589], ["O", 0.5484, 0.0028, 0.6415], ["Ta", 0.8623, 0.5294, 0.9444], ["O", 0.2565, 0.0434, 0.6936], ["O", 0.4778, 0.9983, 0.8621], ["O", 0.2114, 0.3631, 0.9574], ["Sn", 0.0122, 0.8576, 0.7713], ["O", 0.4462, 0.6257, 0.6803], ["O", 0.1373, 0.916, 0.8825], ["O", 0.416, 0.4822, 0.9024], ["Ta", 0.8959, 0.1248, 0.7683], ["Sn", 0.4941, 0.8079, 0.6634], ["Sn", 0.1681, 0.177, 0.9395], ["O", 0.3916, 0.9067, 0.7427], ["O", 0.948, 0.1159, 0.9097], ["Sn", 0.0439, 0.3407, 0.6626], ["O", 0.1047, 0.4201, 0.8843], ["O", 0.7717, 0.409, 0.8264], ["O", 0.1487, 0.5257, 0.6839], ["O", 0.7989, 0.4735, 0.7412], ["Ta", 0.5035, 0.8684, 0.8837], ["O", 0.151, 0.8266, 0.6367], ["O", 0.6534, 0.8062, 0.6367], ["O", 0.6737, 0.3241, 0.6399], ["Sn", 0.2352, 0.882, 0.7189], ["O", 0.16, 0.0083, 0.743], ["O", 0.3583, 0.9147, 0.9086], ["O", 0.1961, 0.8234, 0.9614], ["O", 0.4435, 0.2325, 0.8951], ["O", 0.8731, 0.9332, 0.7797], ["Sn", 0.8094, 0.8659, 0.6673], ["O", 0.4993, 0.9814, 0.9635], ["O", 0.3386, 0.6944, 0.8717], ["O", 0.2467, 0.3641, 0.852], ["Sn", 0.8874, 0.6424, 0.7158], ["O", 0.5118, 0.4789, 0.6351], ["Sn", 0.7138, 0.1454, 0.6678], ["O", 0.8608, 0.6766, 0.962], ["O", 0.8622, 0.2184, 0.8642], ["O", 0.4854, 0.9167, 0.8058], ["O", 0.8513, 0.7738, 0.7393], ["O", 0.0318, 0.5175, 0.6369], ["Ta", 0.0444, 0.2293, 0.8765], ["O", 0.7066, 0.8677, 0.9607], ["O", 0.3195, 0.5977, 0.8189], ["O", 0.5591, 0.4569, 0.8523], ["Ta", 0.4325, 0.3572, 0.7581], ["O", 0.6012, 0.8348, 0.8553], ["O", 0.6136, 0.1539, 0.7693], ["Ta", 0.7975, 0.0266, 0.9377], ["O", 0.0926, 0.6353, 0.8505], ["O", 0.9176, 0.5821, 0.9065], ["Sn", 0.3394, 0.046, 0.8774], ["O", 0.7151, 0.0007, 0.7508], ["O", 0.8738, 0.2725, 0.7513], ["Sn", 0.7363, 0.5736, 0.8287], ["O", 0.441, 0.7438, 0.9207], ["O", 0.9657, 0.9504, 0.6351], ["O", 0.9927, 0.1249, 0.7328], ["O", 0.7981, 0.6241, 0.6338], ["O", 0.0028, 0.9819, 0.6871], ["O", 0.2837, 0.3028, 0.7329], ["Ta", 0.3552, 0.8385, 0.9444], ["O", 0.892, 0.2537, 0.6893], ["O", 0.6272, 0.6599, 0.8119], ["O", 0.8676, 0.1905, 0.6363]]}, "structure_after_r2scan": {"lattice_angstrom": [[9.567, 5.524, 0.0], [-9.567, 5.524, 0.0], [0.0, 0.0, 46.919]], "sites_fractional": [["Ga", 0.0, 0.4997, 0.5976], ["Ga", 0.1653, 0.8315, 0.5972], ["Ga", 0.9925, 0.9937, 0.5962], ["Ga", 0.1713, 0.3368, 0.5972], ["Ga", 0.33, 0.6671, 0.5975], ["Ga", 0.3294, 0.1645, 0.5992], ["Ga", 0.5028, 0.4993, 0.597], ["Ga", 0.664, 0.8273, 0.5973], ["Ga", 0.5055, 0.9997, 0.6012], ["Ga", 0.6662, 0.3299, 0.5998], ["Ga", 0.8304, 0.6612, 0.5966], ["Ga", 0.8371, 0.168, 0.5975], ["N", 0.1648, 0.6662, 0.5836], ["N", 0.3371, 0.9991, 0.5862], ["N", 0.1619, 0.1644, 0.5844], ["N", 0.3371, 0.5038, 0.5841], ["N", 0.4993, 0.8333, 0.585], ["N", 0.4986, 0.3277, 0.5847], ["N", 0.6664, 0.665, 0.5828], ["N", 0.8285, 0.9974, 0.5841], ["N", 0.6674, 0.1649, 0.5855], ["N", 0.8319, 0.4937, 0.5841], ["N", 0.9985, 0.8295, 0.5835], ["N", 0.0032, 0.3346, 0.5841], ["Ga", 0.1662, 0.6666, 0.5424], ["Ga", 0.3348, 0.0003, 0.5437], ["Ga", 0.1664, 0.1667, 0.5428], ["Ga", 0.3343, 0.501, 0.5426], ["Ga", 0.5, 0.834, 0.5432], ["Ga", 0.5001, 0.3322, 0.5432], ["Ga", 0.6666, 0.6665, 0.5421], ["Ga", 0.8324, 0.9997, 0.5425], ["Ga", 0.6661, 0.1664, 0.5435], ["Ga", 0.8329, 0.4985, 0.5428], ["Ga", 0.9998, 0.8324, 0.5423], ["Ga", 0.0006, 0.3338, 0.5427], ["N", 0.0, 0.5, 0.529], ["N", 0.1667, 0.8333, 0.529], ["N", 0.0, 0.0, 0.529], ["N", 0.1667, 0.3333, 0.529], ["N", 0.3333, 0.6667, 0.529], ["N", 0.3333, 0.1667, 0.529], ["N", 0.5, 0.5, 0.529], ["N", 0.6667, 0.8333, 0.529], ["N", 0.5, 0.0, 0.529], ["N", 0.6667, 0.3333, 0.529], ["N", 0.8333, 0.6667, 0.529], ["N", 0.8333, 0.1667, 0.529], ["Ga", 0.0, 0.5, 0.4873], ["Ga", 0.1667, 0.8333, 0.4873], ["Ga", 0.0, 0.0, 0.4873], ["Ga", 0.1667, 0.3333, 0.4873], ["Ga", 0.3333, 0.6667, 0.4873], ["Ga", 0.3333, 0.1667, 0.4873], ["Ga", 0.5, 0.5, 0.4873], ["Ga", 0.6667, 0.8333, 0.4873], ["Ga", 0.5, 0.0, 0.4873], ["Ga", 0.6667, 0.3333, 0.4873], ["Ga", 0.8333, 0.6667, 0.4873], ["Ga", 0.8333, 0.1667, 0.4873], ["N", 0.1667, 0.6667, 0.4736], ["N", 0.3333, 1.0, 0.4736], ["N", 0.1667, 0.1667, 0.4736], ["N", 0.3333, 0.5, 0.4736], ["N", 0.5, 0.8333, 0.4736], ["N", 0.5, 0.3333, 0.4736], ["N", 0.6667, 0.6667, 0.4736], ["N", 0.8333, 1.0, 0.4736], ["N", 0.6667, 0.1667, 0.4736], ["N", 0.8333, 0.5, 0.4736], ["N", 0.0, 0.8333, 0.4736], ["N", 1.0, 0.3333, 0.4736], ["Ga", 0.1667, 0.6667, 0.4319], ["Ga", 0.3333, 1.0, 0.4319], ["Ga", 0.1667, 0.1667, 0.4319], ["Ga", 0.3333, 0.5, 0.4319], ["Ga", 0.5, 0.8333, 0.4319], ["Ga", 0.5, 0.3333, 0.4319], ["Ga", 0.6667, 0.6667, 0.4319], ["Ga", 0.8333, 1.0, 0.4319], ["Ga", 0.6667, 0.1667, 0.4319], ["Ga", 0.8333, 0.5, 0.4319], ["Ga", 0.0, 0.8333, 0.4319], ["Ga", 1.0, 0.3333, 0.4319], ["N", 0.0, 0.5, 0.4183], ["N", 0.1667, 0.8333, 0.4183], ["N", 0.0, 0.0, 0.4183], ["N", 0.1667, 0.3333, 0.4183], ["N", 0.3333, 0.6667, 0.4183], ["N", 0.3333, 0.1667, 0.4183], ["N", 0.5, 0.5, 0.4183], ["N", 0.6667, 0.8333, 0.4183], ["N", 0.5, 0.0, 0.4183], ["N", 0.6667, 0.3333, 0.4183], ["N", 0.8333, 0.6667, 0.4183], ["N", 0.8333, 0.1667, 0.4183], ["Ga", 0.0, 0.5, 0.3766], ["Ga", 0.1667, 0.8333, 0.3766], ["Ga", 0.0, 0.0, 0.3766], ["Ga", 0.1667, 0.3333, 0.3766], ["Ga", 0.3333, 0.6667, 0.3766], ["Ga", 0.3333, 0.1667, 0.3766], ["Ga", 0.5, 0.5, 0.3766], ["Ga", 0.6667, 0.8333, 0.3766], ["Ga", 0.5, 0.0, 0.3766], ["Ga", 0.6667, 0.3333, 0.3766], ["Ga", 0.8333, 0.6667, 0.3766], ["Ga", 0.8333, 0.1667, 0.3766], ["N", 0.1667, 0.6667, 0.3629], ["N", 0.3333, 1.0, 0.3629], ["N", 0.1667, 0.1667, 0.3629], ["N", 0.3333, 0.5, 0.3629], ["N", 0.5, 0.8333, 0.3629], ["N", 0.5, 0.3333, 0.3629], ["N", 0.6667, 0.6667, 0.3629], ["N", 0.8333, 1.0, 0.3629], ["N", 0.6667, 0.1667, 0.3629], ["N", 0.8333, 0.5, 0.3629], ["N", 0.0, 0.8333, 0.3629], ["N", 1.0, 0.3333, 0.3629], ["H", 0.3333, 1.0, 0.3412], ["H", 0.1667, 0.1667, 0.3412], ["H", 0.3333, 0.5, 0.3412], ["H", 0.5, 0.8333, 0.3412], ["H", 0.6667, 0.6667, 0.3412], ["H", 0.6667, 0.1667, 0.3412], ["H", 0.8333, 0.5, 0.3412], ["H", 0.0, 0.8333, 0.3412], ["H", 1.0, 0.3333, 0.3412], ["Ga", 0.0026, 0.5027, 0.0014], ["Ga", 0.1682, 0.8343, 0.9999], ["Ga", 0.9971, 0.004, 0.9998], ["Ga", 0.1721, 0.3386, 0.9984], ["Ga", 0.3314, 0.6642, 0.0037], ["Ga", 0.3287, 0.1645, 0.9976], ["Ga", 0.5031, 0.5033, 0.9996], ["Ga", 0.6685, 0.8334, 0.0], ["Ga", 0.5012, 0.0008, 0.0022], ["Ga", 0.667, 0.3363, 0.9984], ["Ga", 0.8354, 0.6704, 0.0011], ["Ga", 0.8315, 0.1684, 0.0004], ["N", 0.1659, 0.6683, 0.0152], ["N", 0.3337, 0.0022, 0.0136], ["N", 0.1656, 0.1699, 0.0129], ["N", 0.3344, 0.4987, 0.0145], ["N", 0.5018, 0.8323, 0.0144], ["N", 0.4982, 0.3319, 0.0119], ["N", 0.6697, 0.6692, 0.0141], ["N", 0.832, 0.0026, 0.0143], ["N", 0.6666, 0.1708, 0.0135], ["N", 0.8336, 0.5013, 0.0142], ["N", 0.0034, 0.8395, 0.0128], ["N", 0.0028, 0.334, 0.0125], ["Ga", 0.1661, 0.6671, 0.0561], ["Ga", 0.333, 0.0007, 0.0551], ["Ga", 0.1668, 0.1674, 0.0546], ["Ga", 0.3333, 0.4987, 0.0557], ["Ga", 0.5011, 0.8334, 0.0558], ["Ga", 0.4996, 0.3326, 0.0542], ["Ga", 0.667, 0.6671, 0.0554], ["Ga", 0.8332, 0.0002, 0.0554], ["Ga", 0.6669, 0.168, 0.0552], ["Ga", 0.8328, 0.4998, 0.0554], ["Ga", 0.0008, 0.8346, 0.055], ["Ga", 0.0011, 0.3332, 0.0548], ["N", 0.0, 0.5, 0.069], ["N", 0.1667, 0.8333, 0.069], ["N", 0.0, 0.0, 0.069], ["N", 0.1667, 0.3333, 0.069], ["N", 0.3333, 0.6667, 0.069], ["N", 0.3333, 0.1667, 0.069], ["N", 0.5, 0.5, 0.069], ["N", 0.6667, 0.8333, 0.069], ["N", 0.5, 0.0, 0.069], ["N", 0.6667, 0.3333, 0.069], ["N", 0.8333, 0.6667, 0.069], ["N", 0.8333, 0.1667, 0.069], ["Ga", 0.0, 0.5, 0.1107], ["Ga", 0.1667, 0.8333, 0.1107], ["Ga", 0.0, 0.0, 0.1107], ["Ga", 0.1667, 0.3333, 0.1107], ["Ga", 0.3333, 0.6667, 0.1107], ["Ga", 0.3333, 0.1667, 0.1107], ["Ga", 0.5, 0.5, 0.1107], ["Ga", 0.6667, 0.8333, 0.1107], ["Ga", 0.5, 0.0, 0.1107], ["Ga", 0.6667, 0.3333, 0.1107], ["Ga", 0.8333, 0.6667, 0.1107], ["Ga", 0.8333, 0.1667, 0.1107], ["N", 0.1667, 0.6667, 0.1244], ["N", 0.3333, 1.0, 0.1244], ["N", 0.1667, 0.1667, 0.1244], ["N", 0.3333, 0.5, 0.1244], ["N", 0.5, 0.8333, 0.1244], ["N", 0.5, 0.3333, 0.1244], ["N", 0.6667, 0.6667, 0.1244], ["N", 0.8333, 1.0, 0.1244], ["N", 0.6667, 0.1667, 0.1244], ["N", 0.8333, 0.5, 0.1244], ["N", 0.0, 0.8333, 0.1244], ["N", 1.0, 0.3333, 0.1244], ["Ga", 0.1667, 0.6667, 0.1661], ["Ga", 0.3333, 1.0, 0.1661], ["Ga", 0.1667, 0.1667, 0.1661], ["Ga", 0.3333, 0.5, 0.1661], ["Ga", 0.5, 0.8333, 0.1661], ["Ga", 0.5, 0.3333, 0.1661], ["Ga", 0.6667, 0.6667, 0.1661], ["Ga", 0.8333, 1.0, 0.1661], ["Ga", 0.6667, 0.1667, 0.1661], ["Ga", 0.8333, 0.5, 0.1661], ["Ga", 0.0, 0.8333, 0.1661], ["Ga", 1.0, 0.3333, 0.1661], ["N", 0.0, 0.5, 0.1797], ["N", 0.1667, 0.8333, 0.1797], ["N", 0.0, 0.0, 0.1797], ["N", 0.1667, 0.3333, 0.1797], ["N", 0.3333, 0.6667, 0.1797], ["N", 0.3333, 0.1667, 0.1797], ["N", 0.5, 0.5, 0.1797], ["N", 0.6667, 0.8333, 0.1797], ["N", 0.5, 0.0, 0.1797], ["N", 0.6667, 0.3333, 0.1797], ["N", 0.8333, 0.6667, 0.1797], ["N", 0.8333, 0.1667, 0.1797], ["Ga", 0.0, 0.5, 0.2214], ["Ga", 0.1667, 0.8333, 0.2214], ["Ga", 0.0, 0.0, 0.2214], ["Ga", 0.1667, 0.3333, 0.2214], ["Ga", 0.3333, 0.6667, 0.2214], ["Ga", 0.3333, 0.1667, 0.2214], ["Ga", 0.5, 0.5, 0.2214], ["Ga", 0.6667, 0.8333, 0.2214], ["Ga", 0.5, 0.0, 0.2214], ["Ga", 0.6667, 0.3333, 0.2214], ["Ga", 0.8333, 0.6667, 0.2214], ["Ga", 0.8333, 0.1667, 0.2214], ["N", 0.1667, 0.6667, 0.2351], ["N", 0.3333, 1.0, 0.2351], ["N", 0.1667, 0.1667, 0.2351], ["N", 0.3333, 0.5, 0.2351], ["N", 0.5, 0.8333, 0.2351], ["N", 0.5, 0.3333, 0.2351], ["N", 0.6667, 0.6667, 0.2351], ["N", 0.8333, 1.0, 0.2351], ["N", 0.6667, 0.1667, 0.2351], ["N", 0.8333, 0.5, 0.2351], ["N", 0.0, 0.8333, 0.2351], ["N", 1.0, 0.3333, 0.2351], ["H", 0.3333, 1.0, 0.2568], ["H", 0.1667, 0.1667, 0.2568], ["H", 0.3333, 0.5, 0.2568], ["H", 0.5, 0.8333, 0.2568], ["H", 0.6667, 0.6667, 0.2568], ["H", 0.6667, 0.1667, 0.2568], ["H", 0.8333, 0.5, 0.2568], ["H", 0.0, 0.8333, 0.2568], ["H", 1.0, 0.3333, 0.2568], ["O", 0.2977, 0.1466, 0.8479], ["O", 0.0267, 0.3846, 0.8262], ["O", 0.514, 0.3986, 0.6846], ["O", 0.5449, 0.5224, 0.7574], ["O", 0.3213, 0.8119, 0.6847], ["O", 0.5067, 0.2559, 0.7435], ["O", 0.2888, 0.1337, 0.9595], ["Ta", 0.1539, 0.6671, 0.6631], ["O", 0.8108, 0.4779, 0.6857], ["O", 0.1179, 0.9602, 0.8036], ["O", 0.6618, 0.9699, 0.9087], ["O", 0.025, 0.098, 0.8461], ["Ta", 0.5215, 0.9403, 0.7684], ["O", 0.7959, 0.1319, 0.805], ["O", 0.2872, 0.1517, 0.6372], ["O", 0.7593, 0.6788, 0.6851], ["O", 0.807, 0.1571, 0.9609], ["O", 0.3183, 0.7047, 0.6362], ["O", 0.1977, 0.3829, 0.6359], ["Ta", 0.8402, 0.2745, 0.8313], ["O", 0.5354, 0.7579, 0.7749], ["Ta", 0.1878, 0.5305, 0.8515], ["Sn", 0.6896, 0.7107, 0.7717], ["O", 0.0564, 0.7273, 0.7445], ["O", 0.6826, 0.9413, 0.6821], ["Ta", 0.1652, 0.1368, 0.8164], ["Sn", 0.1411, 0.9869, 0.6567], ["O", 0.3376, 0.2648, 0.7949], ["O", 0.06, 0.7341, 0.6899], ["Sn", 0.4939, 0.7331, 0.8178], ["Sn", 0.3638, 0.4247, 0.6669], ["O", 0.8392, 0.6928, 0.8572], ["O", 0.8365, 0.6613, 0.7921], ["O", 0.5183, 0.5347, 0.9618], ["Sn", 0.3797, 0.5404, 0.9381], ["O", 0.3117, 0.6476, 0.9643], ["Ta", 0.6788, 0.4812, 0.661], ["O", 0.6259, 0.1655, 0.7039], ["Sn", 0.0009, 0.7042, 0.8748], ["O", 0.1731, 0.263, 0.683], ["O", 0.0572, 0.1753, 0.7898], ["O", 0.1949, 0.2052, 0.8982], ["Ta", 0.126, 0.121, 0.7157], ["O", 0.9959, 0.5059, 0.962], ["Ta", 0.6936, 0.2606, 0.7387], ["O", 0.9799, 0.0309, 0.9605], ["Ta", 0.3896, 0.3359, 0.8739], ["O", 0.6958, 0.3657, 0.9592], ["O", 0.5441, 0.9991, 0.6416], ["Ta", 0.8553, 0.5199, 0.9445], ["O", 0.2457, 0.0345, 0.6941], ["O", 0.4742, 0.9869, 0.8621], ["O", 0.2048, 0.3537, 0.9572], ["Sn", 0.9947, 0.8394, 0.7712], ["O", 0.4386, 0.6194, 0.6802], ["O", 0.1295, 0.898, 0.8836], ["O", 0.411, 0.4684, 0.9022], ["Ta", 0.8771, 0.1053, 0.7692], ["Sn", 0.4884, 0.8031, 0.6636], ["Sn", 0.1531, 0.1647, 0.939], ["O", 0.3715, 0.8892, 0.7435], ["O", 0.9551, 0.1138, 0.9122], ["Sn", 0.0374, 0.3359, 0.6629], ["O", 0.1008, 0.4099, 0.8849], ["O", 0.7627, 0.3933, 0.8285], ["O", 0.1413, 0.52, 0.6842], ["O", 0.7803, 0.4542, 0.7413], ["Ta", 0.5, 0.8561, 0.8834], ["O", 0.1464, 0.8252, 0.6372], ["O", 0.6467, 0.8007, 0.6365], ["O", 0.6697, 0.3214, 0.6399], ["Sn", 0.2199, 0.8704, 0.7189], ["O", 0.1415, 0.9916, 0.7428], ["O", 0.3565, 0.9037, 0.9084], ["O", 0.1933, 0.8159, 0.9615], ["O", 0.4386, 0.2166, 0.8945], ["O", 0.8558, 0.9139, 0.78], ["Sn", 0.8024, 0.8569, 0.6665], ["O", 0.4946, 0.97, 0.9634], ["O", 0.3302, 0.6836, 0.8713], ["O", 0.2327, 0.3428, 0.8526], ["Sn", 0.8747, 0.626, 0.7162], ["O", 0.5067, 0.4775, 0.6353], ["Sn", 0.7083, 0.1394, 0.6679], ["O", 0.8566, 0.6687, 0.9619], ["O", 0.8537, 0.2013, 0.8662], ["O", 0.4618, 0.892, 0.8061], ["O", 0.8321, 0.7525, 0.7397], ["O", 0.0271, 0.5141, 0.6369], ["Ta", 0.04, 0.2176, 0.8763], ["O", 0.6997, 0.8584, 0.9613], ["O", 0.3057, 0.5739, 0.8192], ["O", 0.5465, 0.4376, 0.8516], ["Ta", 0.4155, 0.3366, 0.7589], ["O", 0.5919, 0.8195, 0.8544], ["O", 0.5945, 0.1341, 0.7708], ["Ta", 0.7934, 0.0163, 0.9384], ["O", 0.082, 0.6231, 0.8499], ["O", 0.9088, 0.5678, 0.9061], ["Sn", 0.3314, 0.029, 0.8773], ["O", 0.6967, 0.9818, 0.7515], ["O", 0.8546, 0.2536, 0.7529], ["Sn", 0.7239, 0.556, 0.8287], ["O", 0.4359, 0.7316, 0.9203], ["O", 0.9618, 0.9496, 0.635], ["O", 0.9766, 0.1105, 0.7336], ["O", 0.7925, 0.623, 0.6339], ["O", 0.9921, 0.9734, 0.6871], ["O", 0.268, 0.2886, 0.7338], ["Ta", 0.3502, 0.8273, 0.9443], ["O", 0.8851, 0.2519, 0.6896], ["O", 0.614, 0.643, 0.8126], ["O", 0.8636, 0.1868, 0.6366]]}, "definitions": "The barrier for holes is the channel's valence edge less the insulator's, and that for electrons is the insulator's conduction edge less the channel's. By our own rule, the glass's valence edge passes over one filled level for every 20 anions, which in oxides usually puts it 0.2 to 0.7 eV under the highest, and with nitrogen can put it further. Its conduction edge passes over up to as many empty levels that are spread over fewer than ten atoms.", "run_times": ["r²SCAN and HSE06 on the channel's crystal (4 atoms): 11 s on 16 vCPUs (Intel Xeon).", "melt, quench and vibrations of the glass with PET-MAD, 6 runs (104 atoms): 1,680 to 3,561 s each on 4 vCPUs (AMD EPYC).", "r²SCAN relaxation of the glass in the DFT code, 6 runs (104 atoms): 320 to 1,345 s each on 16 vCPUs (Intel Xeon).", "levels of the glass in the DFT code, once with HSE06 and twice with dielectric-dependent PBE0, 6 runs (104 atoms): 347 to 1,735 s each on 16 vCPUs (Intel Xeon).", "melt and quench of the insulator on the channel with PET-MAD, 10 runs (281 atoms): 1,075 to 1,643 s each on 16 vCPUs (AMD EPYC).", "r²SCAN relaxation of the stack in the DFT code, 10 runs (371 atoms): 473 to 1,008 s each on 16 vCPUs (Intel Xeon)."]}